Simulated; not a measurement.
{"formula": "(PH4)(HI2)", "space_group": "Cm", "property": "effective masses", "method": {"name": "r²SCAN+rVV10 without spin–orbit coupling or phonons, as the bare bands' conductivity masses, averaged over each edge's carriers at 300 K", "program": "The DFT code and BoltzTraP2 26.3.1", "known_error": "We have no test on crystals of molecules, whose masses depend strongly on the functional, and whose real carriers often hop as small polarons."}, "notes": ["A carrier's mass is the harmonic mean over directions.", "The distance to the next band is the least at one k-point, among the states within 0.1 eV of the edge.", "Spin–orbit coupling on its heavy atoms can change the masses markedly.", "Coordinates of k are in the reciprocal axes of the conventional cell.", "The remaining notes are on the crystal's structure and ground state.", "In a crystal of molecules, the gap in r²SCAN+rVV10 was typically 35 to 45% narrower than by G₀W₀ in our tests.", "With spin–orbit coupling a gap in r²SCAN+rVV10 is usually too narrow, so it needn't be nearer the real one than the gap without."], "caution": "Some of these results are doubtful; see the notes after them.", "structure": {"cell": {"a": 12.364, "b": 5.827, "c": 5.008, "beta": 106.26}, "sites": [["P", "2a", 0, 0, 0], ["H", "2a", 0.0962, 0, 0.2265], ["H", "2a", 0.3768, 0, 0.1064], ["H", "2a", 0.9031, 0, 0.0923], ["H", "4b", 0.4968, 0.3042, 0.8341], ["I", "2a", 0.2504, 0, 0.7991], ["I", "2a", 0.5198, 0, 0.4028]], "relaxed_in": "r²SCAN+rVV10", "starting_structure": "a calculated one from the Alexandria database"}, "values": {"electron_mass_mₑ": 0.7, "electron_masses_by_direction_mₑ": {"at 19° from [101]": 0.34, "at 26° from c": 1.4, "along b": 1.8}, "electron_density_of_states_mass_mₑ": 1.0, "effective_density_of_conduction_states_at_300_K_per_cm3": 2.5e+19, "conduction_bottom_at": "Γ", "distance_to_the_next_conduction_band_eV": 0.56, "hole_mass_mₑ": 1.9, "hole_masses_by_direction_mₑ": {"at 21° from [101]": 0.77, "along b": 5.2, "at 26° from [10−1]": 20}, "hole_density_of_states_mass_mₑ": 7.3, "effective_density_of_valence_states_at_300_K_per_cm3": 5e+20, "valence_top_at": "near k = (0.35, 0.29, −0.18)", "distance_to_the_next_valence_band_eV": 0.23}, "ground_state": {"method": "r²SCAN+rVV10", "program": "dft", "energy_above_hull_meV_per_atom": 48, "magnetic_order": "none"}, "notes_on_the_results": {"notes": ["The valence band comes within 0.02 eV of its top at a point near k = (0.34, 0.29, −0.18) too.", "HSE06 puts the valence top at Γ, so the holes' masses may differ from these.", "The remaining notes are on the crystal's structure and ground state.", "The crystal's relaxation began in space group P1 with 8 atoms in the primitive cell, and ended within 0.03 Å of the higher symmetry of space group Cm.", "Started from a learned potential's guess instead, DFT relaxes the crystal into another form, with space group C2 and 21.71 Å³ per atom, which is 14 meV per atom lower, and which the energy above the hull doesn't count."]}, "run_times": {"this_property": ["r²SCAN+rVV10 single point with band energies, 5 runs (8 atoms, 60 k-points): from 7 s (bands at 148 k-points) to 10 s (bands at 320 k-points) on 16 vCPUs (Intel Xeon), summing to 43 s.", "r²SCAN+rVV10 single point with band energies (8 atoms, 60 k-points, bands at 1 k-point): 14 s on 4 vCPUs (Intel Xeon).", "BoltzTraP2, band interpolation and Boltzmann transport (8 atoms, 5 bands, 677 irreducible k-points): 17 s on 4 vCPUs (AMD EPYC).", "Together these used 14 vCPU-minutes."]}}